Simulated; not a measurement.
{"formula": "DyCuPb", "space_group": "P6_3mc", "property": "surface energy and work function", "of": {"face": "(0 0 0 1)", "terminations": ["half a plane of Dy, with Cu at 1.25 Å beneath it as cut", "half a plane of Dy, with Pb at 1.70 Å beneath it as cut"]}, "method": {"name": "r²SCAN on a slab", "program": "our DFT code", "known_error": "In our r²SCAN tests, work functions were 0.2 eV too low on average and up to 0.7 (37 faces of 16 crystals), and five elements' mean surface energies within 21% of measurement; compounds' are untested."}, "notes": ["The surface stress is rough: in our test on one face of a metal, it went from 0.8 to 1.9 N/m with the mesh and the thickness.", "The cut leaves half of one plane on each side, and a face that ends in a whole plane can have very different values.", "The cut breaks 16.6 Dy–Cu (2.92 to 3.59 Å), 16.6 Dy–Pb (3.14 to 3.30 Å), 5.5 Cu–Pb (2.94 Å) and 5.5 Dy–Dy (3.68 Å) bonds per nm², for the two new faces together.", "The slab's two sides differ, so its energy and stress are their means, and any pair of numbers is in the order of the terminations.", "The slab is bare and stoichiometric. A learned potential (PET-OMat) chose its cut and starting positions, from which r²SCAN relaxed it, with its middle held. A reconstruction may have been missed, and no other thickness was tried.", "The values leave out spin–orbit coupling.", "The remaining notes are on the crystal's structure and ground state.", "A real form can lie above another if it is made at high pressure or temperature. DFT can also misrank two forms, as r²SCAN puts rutile above anatase, and hcp Co above bcc.", "Dy is calculated as trivalent, with its 4f electrons held in the core, so their moment and levels are left out. Its PAW file is pslibrary's, regenerated with an added f projector that was set by agreement with VASP.", "The ground state's values with spin–orbit coupling are our DFT code's without it, plus the changes that VASP finds in r²SCAN, since our DFT code can't add it with our PAW files that hold 4f electrons in the core."], "structure": {"cell": {"a": 4.567, "c": 7.367}, "sites": [["Dy", "2a", 0, 0, 0], ["Cu", "2b", "1/3", "2/3", 0.1693], ["Pb", "2b", "1/3", "2/3", 0.7697]], "relaxed_in": "r²SCAN", "starting_structure": "a calculated one from the Materials Project", "slab": {"atoms": 24, "thickness_A": 14.7, "surface_cell": {"a": 4.57, "b": 7.91, "gamma": 90.0}}}, "values": {"mean_surface_energy_J_per_m2": 1.39, "work_function_eV": [2.38, 2.77], "mean_tensile_surface_stress_averaged_over_directions_N_per_m": 0.2, "outer_atoms_move_out_from_slab_middle_A": [{"Dy": -0.36}, {"Dy": -0.37}]}, "ground_state": {"method": "r²SCAN", "program": "our DFT code", "energy_above_hull_meV_per_atom": 27, "magnetic_order_without_4f_moments": "none"}, "notes_on_the_results": {"notes": ["Another cut of this face gives 1.47 J/m², as the mean of its two sides.", "The remaining notes are on the crystal's structure and ground state.", "The crystal lies 27 meV per atom above another structure of this formula, one built by analogy with a form of DyAuPb, in space group F-43m."]}, "run_times": {"this_property": ["The learned potential PET-OMat, first guess at the structure, which DFT may not use (6 atoms): 15 s on 4 vCPUs (AMD EPYC).", "The learned potential PET-OMat, screening and relaxations of candidate slabs, 3 runs (at most 112 atoms): from 24 s (1 face) to 3.1 min (12 faces) on 16 vCPUs (AMD EPYC), summing to 4.0 min.", "Our DFT code, r²SCAN relaxation in a fixed cell, 6 runs (cell with vacuum): from 20 s (12 atoms, 64 k-points, 5 steps) to 3.8 min (60 atoms, 16 k-points, 6 steps) on 16 vCPUs (AMD EPYC), summing to 8.5 min.", "Our DFT code, r²SCAN single point, 7 runs: from 32 s (12 atoms, 756 k-points) to 3.7 min (60 atoms, 30 k-points, cell with vacuum) on 16 vCPUs (AMD EPYC), summing to 9.0 min.", "Our DFT code, r²SCAN single point, 4 runs: from 16 s (6 atoms, 1,296 k-points) to 1.9 min (6 atoms, 1,500 k-points) on 4 vCPUs (AMD EPYC), summing to 4.2 min.", "Together these used 6.0 vCPU-hours.", "These runs were for 6 cuts of its faces together."]}}